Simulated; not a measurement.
{"series": "Metals at charge 0 in organosilicate glass (SiCOH) with one methyl group to each Si", "what_changes": "the metal", "about": "These values are gathered from the members' own records, and the series may have further members that aren't given here. A pair of members is compared in the methods that have both. The methods disagree on it if two put it in opposite orders, each by more than any stated margin, and it's otherwise too close to tell if one is within that margin. Signs are counted likewise. A percentage is null where the mean size is within the margin. Agreement between methods doesn't show that they're right.", "quantities": [{"quantity": "the barrier to moving 10 Å from the lowest site, in eV", "methods_and_checks": ["Plane-wave PAW DFT, at Γ, as means over one to four periodic amorphous cells. The cells were quenched by a learned potential, or built by bond switching with an assumed chemistry and annealed by one, and then relaxed by DFT. r²SCAN found the structures. The other methods are single points at its lowest sites and its one or two highest tops, and may themselves prefer others. DD-PBE0 is PBE0 with 1/ε∞ of exact exchange. The guest is one added atom, and a charge is the whole cell's. The barriers missed their check, as singly charged ions' barriers in SiO₂ and As₂Se₃ were about a quarter too low, and most other films and charges are unchecked. Cells scatter by about 20%, and barriers over 2.8 eV are usually too high, as lower chains are missed."], "members": [{"member": "Be", "note": "Some have doubts on their state or path.", "r²SCAN": 2.91, "r²SCAN+rVV10": 2.85, "PBEsol": 2.8, "HSE06": 2.99, "DD-PBE0": 2.98}, {"member": "Na", "note": "r²SCAN's cells give 0.51, 0.78 and 0.43. Some have doubts on their state or path.", "r²SCAN+rVV10": 0.56, "HSE06": 0.61, "DD-PBE0": 0.68}, {"member": "Ti", "note": "Some have doubts on their state or path.", "r²SCAN": 4.12, "r²SCAN+rVV10": 4.08, "PBEsol": 3.84, "HSE06": 4.18, "DD-PBE0": 4.29}, {"member": "Mn", "note": "Some have doubts on their state or path.", "r²SCAN": 2.26, "r²SCAN+rVV10": 2.23, "PBEsol": 1.98, "HSE06": 2.59, "DD-PBE0": 2.98}, {"member": "Co", "note": "Some have doubts on their state or path.", "PBEsol": 2.03, "HSE06": 2.17}, {"member": "Ni", "note": "Some have doubts on their state or path.", "r²SCAN": 1.34, "r²SCAN+rVV10": 1.34, "PBEsol": 1.05, "HSE06": 1.28, "DD-PBE0": 1.35}, {"member": "Cu", "note": "Some have doubts on their state or path.", "r²SCAN": 1.51, "PBEsol": 1.66}, {"member": "Zn", "note": "r²SCAN's cells give 0.36, 3.00 and 0.54. Some have doubts on their state or path.", "r²SCAN": 1.3, "r²SCAN+rVV10": 1.28, "PBEsol": 1.17, "HSE06": 1.41, "DD-PBE0": 1.46}, {"member": "Ge", "note": "Some have doubts on their state or path.", "r²SCAN": 2.83, "r²SCAN+rVV10": 2.77, "PBEsol": 2.65, "HSE06": 2.9}, {"member": "Mo", "note": "Some have doubts on their state or path.", "r²SCAN": 2.86, "r²SCAN+rVV10": 2.88, "PBEsol": 3.07, "HSE06": 2.92}, {"member": "Ru", "note": "Some have doubts on their state or path.", "r²SCAN": 3.37, "r²SCAN+rVV10": 3.31, "PBEsol": 3.27, "HSE06": 3.42, "DD-PBE0": 3.3}, {"member": "Rh", "r²SCAN": 1.34, "r²SCAN+rVV10": 1.34, "PBEsol": 1.28, "HSE06": 1.16, "DD-PBE0": 1.0}, {"member": "Pd", "note": "r²SCAN's cells give 0.76, 0.75 and 0.65.", "PBEsol": 0.73, "HSE06": 0.52, "DD-PBE0": 0.31}, {"member": "Ag", "note": "r²SCAN's cells give 0.27, 0.57 and 0.42.", "r²SCAN+rVV10": 0.39, "PBEsol": 0.34, "HSE06": 0.52, "DD-PBE0": 0.49}, {"member": "Cd", "r²SCAN+rVV10": 0.73, "PBEsol": 0.66, "HSE06": 0.86}, {"member": "Sn", "note": "Some have doubts on their state or path.", "r²SCAN": 2.23, "r²SCAN+rVV10": 2.19, "PBEsol": 1.97}, {"member": "Sb", "note": "Some have doubts on their state or path.", "r²SCAN": 2.09, "r²SCAN+rVV10": 2.05, "PBEsol": 1.94, "HSE06": 2.13}, {"member": "Hf", "note": "Some have doubts on their state or path.", "r²SCAN": 5.35, "r²SCAN+rVV10": 5.32, "PBEsol": 4.98, "DD-PBE0": 5.68}, {"member": "Ta", "note": "Some have doubts on their state or path.", "r²SCAN": 4.95, "PBEsol": 4.7, "HSE06": 5.2, "DD-PBE0": 5.31}, {"member": "W", "note": "Some have doubts on their state or path.", "r²SCAN": 4.52, "r²SCAN+rVV10": 4.46, "PBEsol": 4.13, "HSE06": 4.61, "DD-PBE0": 4.79}, {"member": "Re", "note": "Some have doubts on their state or path.", "r²SCAN": 3.25, "r²SCAN+rVV10": 3.24, "PBEsol": 3.48, "HSE06": 3.27, "DD-PBE0": 3.17}, {"member": "Os", "note": "Some have doubts on their state or path.", "r²SCAN": 3.34, "r²SCAN+rVV10": 3.29, "PBEsol": 2.98, "HSE06": 3.37, "DD-PBE0": 3.4}, {"member": "Ir", "note": "Some have doubts on their state or path.", "r²SCAN": 2.38, "r²SCAN+rVV10": 2.38, "PBEsol": 2.25, "HSE06": 2.36, "DD-PBE0": 2.28}, {"member": "Pt", "note": "Some have doubts on their state or path.", "r²SCAN": 1.95, "r²SCAN+rVV10": 1.92, "PBEsol": 1.68, "HSE06": 1.86}, {"member": "Au", "note": "Some have doubts on their state or path.", "r²SCAN": 1.21, "r²SCAN+rVV10": 1.19, "PBEsol": 1.11, "HSE06": 1.18, "DD-PBE0": 1.11}, {"member": "Pb", "note": "Some have doubts on their state or path.", "r²SCAN": 1.79, "r²SCAN+rVV10": 1.77, "PBEsol": 1.62, "DD-PBE0": 1.95}, {"member": "Bi", "r²SCAN": 1.49, "PBEsol": 1.34, "DD-PBE0": 1.55}]}]}